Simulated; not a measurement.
{"formula": "Ga2HfCl6", "space_group": "P-31m", "property": "relaxed structure and formation energy", "method": {"name": "r²SCAN+rVV10", "program": "dft", "known_error": "On layered crystals in our tests, it missed measured formation enthalpies by 0.08 eV per atom and volumes by 1.9% on average. Its competing phases and elements may have used any of our builds. Put on one zero, their energies agreed within 0.13 meV per atom in nine of ten, but about one magnetic run in fifty ended in another state."}, "notes": ["A learned potential took the relaxation's first steps, and DFT finished it. No distortion of lower symmetry was looked for, except any that an order of spins or orbitals brings, so the crystal may be unstable against one.", "The values with spin–orbit coupling rest on a further run, with no atom moved. All the others leave it out.", "The hull is built from a list of measured and predicted phases of these elements, in the same method. Most of those were relaxed by a learned potential and then loosely by DFT, which in a few left the potential's cell as it was.", "In our tests the cohesive energies of 22 transition metals missed by 0.4 eV per atom on average, and a compound carries its elements' errors in proportion.", "The gap of a halide in r²SCAN+rVV10 is typically 25 to 35% too narrow, by our tests."], "caution": "Some of these results are doubtful; see the notes after them.", "structure": {"cell": {"a": 7.176, "c": 5.833}, "sites": [["Ga", "2c", "1/3", "2/3", 0], ["Hf", "1a", 0, 0, 0], ["Cl", "6k", 0.2813, 0, 0.2407]], "relaxed_in": "r²SCAN+rVV10", "before_relaxation": {"source": "a calculated one, made by putting other elements into a structure from the Materials Project or the Crystallography Open Database and relaxing it with the learned potential PET-OMat", "space_group": "P-31m", "cell": {"a": 7.336, "c": 6.461}, "sites": [["Ga", "2c", "1/3", "2/3", 0], ["Hf", "1a", 0, 0, 0], ["Cl", "6k", 0.2762, 0, 0.2182]]}}, "values": {"formation_energy_eV_per_atom": -1.546, "energy_above_hull_meV_per_atom": 78, "cohesive_energy_eV_per_atom": 3.84, "band_gap_eV": 3.1, "gap_is_direct": false, "least_direct_gap_eV": 3.14, "density_g_per_cm3": 3.39, "volume_Å3_per_atom": 28.9, "magnetic_order": "none", "formation_energy_with_spin_orbit_eV_per_atom": -1.543, "band_gap_with_spin_orbit_eV": 3.06, "least_direct_gap_with_spin_orbit_eV": 3.06, "dimensions_of_bonding": 2, "is_polar": false, "nearest_neighbours_Å": {"Hf–Cl": 2.46, "Ga–Cl": 2.95}, "neighbours": {"Ga": "6 Cl at 2.95 Å [GaCl₆ octahedron, angles 72 to 99°]", "Hf": "6 Cl at 2.46 Å [HfCl₆ octahedron]", "Cl": "1 Hf at 2.46 Å and 2 Ga at 2.95 Å"}, "lowest_mixture_of_other_formulas": [{"formula": "HfCl4", "space_group": "P2/c", "share_of_atoms": 0.556, "formation_energy_eV_per_atom": -2.168, "structure_is_from": "the Materials Project"}, {"formula": "GaCl2", "space_group": "C2/m", "share_of_atoms": 0.333, "formation_energy_eV_per_atom": -1.258, "structure_is_by_analogy": true}, {"formula": "Ga", "share_of_atoms": 0.111}], "energy_above_that_mixture_meV_per_atom": 78}, "notes_on_the_results": {"notes": ["Through its 6 Cl, Ga shares edges with 3 Ga and 3 Hf. Through its 6 Cl, Hf shares edges with 6 Ga.", "The strongest bonds, judged by their lengths, form layers, and the shortest contact between those is Cl–Cl at 3.64 Å.", "The formation energy is relative to α-Ga, hcp Hf and Cl₂ molecules.", "Another structure of this formula, one from Alexandria in space group P2_1/c, lies 40 meV per atom below the crystal. That structure has a formation energy of −1.586 eV per atom and 26.3 Å³ per atom, and is listed with 18 atoms in its primitive cell. On its own mesh of k-points, that structure's gap is 3.3 eV in r²SCAN+rVV10.", "The GaCl₂ in the mixture lies 30 meV per atom below a measured form, which is in space group Pnna (COD 2107309).", "No moments survive from a start with parallel spins.", "The band gap is indirect, from A to a point near k = (0.33, 0.33, 0.05). The least direct gap lies at A. Here k is in the reciprocal axes of the conventional cell."]}, "run_times": {"relaxation_and_ground_state": ["r²SCAN+rVV10 single point, 2 runs (9 atoms): 6 s (36 k-points) and 9 s (4×4×4 k-mesh, spin-polarised) on 4 vCPUs (Intel Xeon).", "r²SCAN+rVV10 relaxation (9 atoms, 4×4×4 k-mesh, 7 steps): 23 s on 4 vCPUs (Intel Xeon).", "r²SCAN+rVV10 relaxation (9 atoms, 162 k-points, 2 steps): 6 s on 16 vCPUs (Intel Xeon).", "r²SCAN+rVV10 single point with band energies, 3 runs (9 atoms, 4×4×4 k-mesh): from 10 s (bands at 23 k-points) to 17 s (bands at 49 k-points) on 4 vCPUs (Intel Xeon), summing to 42 s.", "r²SCAN+rVV10+SOC single point with band energies (9 atoms, 36 k-points, bands at 8 k-points): 4 s on 16 vCPUs (AMD EPYC).", "Together these used 8.0 vCPU-minutes."]}}